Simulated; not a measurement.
{"formula": "Zn4TeSe3", "space_group": "P-43m", "property": "vacancy", "of": {"defect": "Se vacancy", "charge": 0}, "method": {"name": "r²SCAN+rVV10 supercell, relaxed in a fixed cell", "program": "dft", "known_error": "In 25 pure metals the vacancy's energy was 0.3 eV from the measured one on average and up to 1.1 eV off, and five vacancies other than O's in compounds with a gap were 0.2 to 1.1 eV too low; no alloy or metallic compound was checked, and of magnetic compounds only two oxides, whose O vacancies were 0.3 and 0.9 eV too high."}, "notes": ["It is in a supercell of 64 atoms that repeats every 11.5 Å.", "In the compound the chemical potential of Se is at most its element's, and wherever it is lower, the vacancy costs less by as much.", "Only the neutral defect was calculated, though in a crystal with a gap a charged one may cost less.", "The values leave out spin–orbit coupling.", "The remaining notes are on the crystal's structure and ground state.", "The gap in r²SCAN+rVV10 is typically 20 to 30% too narrow, by our tests.", "With spin–orbit coupling a gap in r²SCAN+rVV10 is usually too narrow, so it needn't be nearer the real one than the gap without."], "structure": {"cell": {"a": 5.754}, "sites": [["Zn", "4e", 0.2591, 0.2591, 0.2591], ["Te", "1a", 0, 0, 0], ["Se", "3c", 0, 0.5, 0.5]], "relaxed_in": "r²SCAN+rVV10", "starting_structure": "an ordered model of a disordered alloy, made by putting other elements into a structure from the Materials Project or the Crystallography Open Database and relaxing it with the learned potential PET-OMat"}, "values": {"formation_energy_with_its_atom_put_in_its_element_eV": 3.74, "the_same_with_no_atom_moved_eV": 4.6, "element_as": "trigonal Se (space group P3_121)", "change_of_net_moment_muB": 0.0}, "ground_state": {"method": "r²SCAN+rVV10", "program": "dft", "energy_above_hull_meV_per_atom": 20, "magnetic_order": "none"}, "notes_on_the_results": {"notes": ["Relaxing moves the nearest atoms: 4 Zn by between 0.60 Å inwards and 0.54 Å outwards. The only distance that shortens by 0.4 Å or more, to under 3.6 Å, is Zn–Zn, from 3.92 to 2.49 Å.", "The crystal's gap in r²SCAN+rVV10 is 1.57 eV, and the vacancy leaves no level deep in it, and no free electrons or holes. Its filled levels lie in the valence band or near it, so any electrons that it frees lie that low, which doesn't rule out a deep donor.", "A learned potential (PET-OMat) gave DFT its first guess. It also pushed the atoms around this vacancy to look for other minima, and found two low ones. One of those led DFT to the form that counts. Such a search can miss a still lower one. Also relaxed: the same site from its first guess, 0.43 eV higher (its largest move is Zn's 0.38 Å and its shortest new contact is Zn–Zn at 3.27 Å)."]}, "run_times": {"this_property": ["The learned potential PET-OMat, relaxations of a supercell with a vacancy (63 atoms, 1 defect position): 27 s on 16 vCPUs (Intel Xeon).", "r²SCAN+rVV10 relaxation in a fixed cell, 5 runs (4 k-points): from 27 s (63 atoms, 5 steps) to 72 s (64 atoms, 5 steps) on 16 vCPUs (AMD EPYC), summing to 3.7 min.", "r²SCAN+rVV10 single point, 9 runs (63 atoms): from 27 s (4 k-points, spin-polarised) to 75 s (3×3×3 k-mesh) on 16 vCPUs (AMD EPYC), summing to 5.7 min.", "r²SCAN+rVV10 single point, 2 runs: 14 s (8 atoms, 6×6×6 k-mesh) and 58 s (63 atoms, 4 k-points) on 4 vCPUs (AMD EPYC).", "Together these used 2.7 vCPU-hours.", "Its runs, timed or not, include those on the perfect crystal, but not any shared ones behind its element's energy."]}}